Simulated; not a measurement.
{"formula": "C8H6AgF6N4P", "space_group": "Fdd2", "property": "relaxed structure and formation energy", "method": {"name": "r²SCAN+rVV10", "program": "dft", "known_error": "On molecular and organic crystals with hydrogen in our tests, none with a Hubbard U, it put 14 formation energies 0.1 eV per atom below their measured enthalpies, and made volumes 5% too small, on average. Its competing phases and elements may have used any of our builds. Put on one zero, their energies agreed within 0.13 meV per atom in nine of ten, but about one magnetic run in fifty ended in another state."}, "notes": ["The hull is built from a list of measured and predicted phases of these elements, in the same method. Most of those were relaxed by a learned potential and then loosely by DFT, which in a few left the potential's cell as it was.", "In our tests the cohesive energies of 22 transition metals missed by 0.4 eV per atom on average, and a compound carries its elements' errors in proportion.", "The formation energy leaves out zero-point energy, which matters with so much hydrogen.", "An organic compound can lie far above the hull and still keep, since its bonds change only over high barriers.", "The groups are judged by their atoms' distances, and leave out bonds to metals.", "A label such as C1 counts that element's sites, in the structure's order.", "The formation energy is relative to fcc Ag, graphite, black P (measured enthalpies usually start from red P or else from white P, which lies higher), N₂ molecules, H₂ molecules and F₂ molecules.", "Our list of phases has no other structure of this formula, so none was compared.", "r²SCAN+rVV10 puts Cu's and Ag's filled d levels too high, so such a compound's gap is typically 0.6 to 1.1 eV too narrow, and can close."], "structure": {"cell": {"a": 9.018, "b": 17.513, "c": 14.215}, "sites": [["Ag", "8a", 0, 0, 0.0133], ["C", "16b", 0.0526, 0.2349, 0.629], ["C", "16b", 0.0715, 0.0198, 0.3419], ["C", "16b", 0.0815, 0.1568, 0.1047], ["C", "16b", 0.0864, 0.0955, 0.3143], ["P", "8a", 0, 0, 0.6215], ["N", "16b", 0.0331, 0.3819, 0.5693], ["N", "16b", 0.0758, 0.2281, 0.1366], ["H", "16b", -0.0076, 0.1281, 0.2887], ["H", "16b", 0.0567, 0.1773, 0.6563], ["H", "16b", 0.0633, 0.3771, 0.3593], ["F", "16b", 0.0164, 0.0646, 0.7016], ["F", "16b", 0.0154, 0.065, 0.5409], ["F", "16b", 0.0714, 0.2385, 0.8709]], "relaxed_in": "r²SCAN+rVV10", "before_relaxation": {"source": "a measured one from the Crystallography Open Database", "space_group": "Fdd2", "cell": {"a": 9.183, "b": 17.236, "c": 15.478}, "sites": [["Ag", "8a", 0, 0, 0], ["C", "16b", 0.0574, 0.2388, 0.639], ["C", "16b", 0.0711, 0.0209, 0.3477], ["C", "16b", 0.0768, 0.1557, 0.1044], ["C", "16b", 0.0894, 0.0933, 0.3139], ["P", "8a", 0, 0, 0.627], ["N", "16b", 0.0337, 0.3808, 0.5648], ["N", "16b", 0.069, 0.2242, 0.1426], ["H", "16b", 0.0094, 0.1178, 0.2891], ["H", "16b", 0.0655, 0.1901, 0.6645], ["H", "16b", 0.0834, 0.3807, 0.355], ["F", "16b", 0.0139, 0.0624, 0.6968], ["F", "16b", 0.0187, 0.0641, 0.5538], ["F", "16b", 0.0826, 0.242, 0.8696]]}}, "values": {"formation_energy_eV_per_atom": -0.757, "energy_above_hull_meV_per_atom": 208, "cohesive_energy_eV_per_atom": 4.87, "band_gap_eV": 2.58, "gap_is_direct": false, "least_direct_gap_eV": 2.59, "density_g_per_cm3": 2.43, "volume_Å3_per_atom": 10.79, "magnetic_order": "none", "covalent_groups_of_non_metals_per_formula_unit": {"C8H6N4": 1, "PF6": 1}, "dimensions_of_bonding": 3, "is_polar": true, "nearest_neighbours_Å": {"C–H": 1.08, "C–N": 1.33, "C–C": 1.39, "P–F": 1.61, "Ag–N": 2.24}, "neighbours": {"Ag": "4 N (2 at 2.24 and 2 at 2.42 Å) [AgN₄, with angles of 84, 92, 120 and 138°]", "C1 and C4": "1 H at 1.08 Å, 1 N at 1.33 to 1.34 Å and 1 C at 1.39 Å (N–C–C 122°)", "C2": "3 C (2 at 1.39 and 1 at 1.46 Å)", "C3": "1 H at 1.08 Å and 2 N at 1.33 Å (N–C–N 125°)", "P": "6 F (2 at 1.61 and 4 at 1.62 Å)", "N1 and N2": "2 C at 1.33 to 1.34 Å (117 to 118° apart) and 1 Ag at 2.24 to 2.42 Å", "H1, H2 and H3": "1 C at 1.08 Å", "F1, F2 and F3": "1 P at 1.61 to 1.62 Å"}, "lowest_mixture_of_other_formulas": [{"formula": "PNH3F5", "space_group": "P2_1/c", "share_of_atoms": 0.385, "formation_energy_eV_per_atom": -1.989, "structure_is_from": "the Materials Project"}, {"formula": "C", "share_of_atoms": 0.308}, {"formula": "NH4HF2", "space_group": "Pmna", "share_of_atoms": 0.103, "formation_energy_eV_per_atom": -1.183, "structure_is_from": "the Materials Project"}, {"formula": "N2", "space_group": "P4_2/mnm", "share_of_atoms": 0.09, "formation_energy_eV_per_atom": -0.047, "structure_is_from": "the Materials Project"}, {"formula": "NH4F", "space_group": "P-43m", "share_of_atoms": 0.077, "formation_energy_eV_per_atom": -0.962, "structure_is_from": "our own calculations"}, {"formula": "Ag", "share_of_atoms": 0.038}], "energy_above_that_mixture_meV_per_atom": 208}, "measured": ["Measured at an unlisted temperature: a = 9.183 Å, b = 17.236 Å and c = 15.478 Å (Luo et al., Inorganic chemistry, 2007; COD 4339381). The relaxed volume is 8.4% smaller. In the measured cell, the relaxed fractional coordinates put every atom within 0.26 Å of its measured place. One P atom's 6 nearest F in the measured crystal lie at a mean of 1.56 Å, and in the relaxed one the same atoms lie at a mean of 1.62 Å. Either the calculation or the measurement may be at fault, since published coordinates are often much less sure than the cell."], "notes_on_the_results": {"notes": ["DFT reaches this structure both by itself and after a learned potential has taken the relaxation's first steps. No distortion of lower symmetry was looked for, except any that an order of spins or orbitals brings, so the crystal may be unstable against one.", "Its volume ends 8% smaller and its cell's c ends 8% shorter than in the measured structure from which it began.", "The NH₄F in the mixture lies 11 meV per atom below a measured form, which is in space group P6_3mc (COD 2107259).", "No moments survive from a start with parallel spins.", "The band gap is indirect, from a point near k = (0.31, 0, 0) to a point near k = (0, 0, 0.27). At their nearest, the two edges' k-points lie 0.25 Å⁻¹ apart. The least direct gap lies at a point near k = (0.31, 0, 0). Here k is in the reciprocal axes of the conventional cell."]}, "run_times": {"relaxation_and_ground_state": ["The learned potential PET-MAD, first guess at the structure, which DFT may not use (52 atoms): 19 s on 4 vCPUs (Intel Xeon).", "r²SCAN+rVV10 single point, 2 runs (52 atoms, 16 k-points, spin-polarised): 18 to 19 s each on 16 vCPUs (AMD EPYC).", "r²SCAN+rVV10 relaxation, 5 runs (52 atoms): from 11 s (16 k-points, 2 steps) to 33 s (16 k-points, 11 steps) on 16 vCPUs (AMD EPYC), summing to 1.8 min.", "r²SCAN+rVV10 single point with band energies, 2 runs (52 atoms, 16 k-points): 26 s (bands at 34 k-points) and 34 s (bands at 52 k-points) on 16 vCPUs (AMD EPYC).", "Together these used 56 vCPU-minutes."]}}